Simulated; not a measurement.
{"formula": "ZnTiSb(PO4)3", "space_group": "R3c", "property": "spin–orbit splittings at the band edges", "method": {"name": "r²SCAN with spin–orbit coupling", "program": "dft", "known_error": "In our tests on 11 semiconductors with no atom heavier than tellurium, r²SCAN's split-off energies were typically 5% under the measured ones (in Carrier and Wei, arXiv:cond-mat/0403409), while its gaps are usually too narrow, and its spin splittings have had only one test against measurement (Sakano et al., arXiv:1205.3005)."}, "notes": ["The bands, and so the gap, were made self-consistent with spin–orbit coupling, with no atom moved.", "Coordinates of k are in the reciprocal axes of the conventional cell.", "The remaining notes are on the crystal's structure and ground state.", "The gap in r²SCAN is typically 20 to 30% too narrow, by our tests."], "structure": {"cell": {"a": 8.827, "c": 19.518}, "sites": [["Zn", "6a", 0, 0, -0.0005], ["Ti", "6a", 0, 0, 0.1549], ["Sb", "6a", 0, 0, 0.3403], ["P", "18b", 0.0027, 0.3198, 0.2557], ["O", "18b", -0.002, 0.1669, 0.9191], ["O", "18b", 0.0035, 0.2549, 0.3266], ["O", "18b", 0.005, 0.1934, 0.1998], ["O", "18b", 0.1665, 0.0015, 0.5773]], "relaxed_in": "r²SCAN", "starting_structure": "a calculated one from the Materials Project"}, "values": {"r²SCAN_gap_without_the_coupling_eV": 1.52, "r²SCAN_gap_with_the_coupling_eV": 1.51, "valence_top_at": "Γ", "conduction_bottom_at": "near k = (0.17, 0.42, 1)", "valence_spin_splitting_meV": 0, "valence_spin_splitting_coefficient_α_eV_Å": "under 0.05", "conduction_spin_splitting_meV": 2}, "ground_state": {"method": "r²SCAN", "program": "dft", "energy_above_hull_meV_per_atom": 93, "magnetic_order": "none"}, "notes_on_the_results": {"notes": ["Without the coupling, neither edge is a threefold level that lies clear of the other bands, so no split-off energy is given.", "Spins at the valence edge: the band's two branches lie within 1 meV of each other. Near Γ they have no splitting that is linear in k, or one with a coefficient under 0.05 eV Å. The fit gives about 0.043, which is too small to be resolved here.", "Spins at the conduction edge: the band's two branches lie 1.8 meV apart. The edge lies 0.119 Å⁻¹ from the zone-boundary point k = (0, 0.5, 1), where time reversal makes them meet, and 6.5 meV lower than the band there. That is more than the splitting, so the edge has been moved by something else, and no linear coefficient describes it. Close to that point the band's branches part by 2αk, with α of 0.05 eV Å along [1 0 0], under 0.05 roughly along [1 3 1], and next to nothing at right angles to both, which doesn't count as the edge's."]}, "run_times": {"this_property": ["r²SCAN+SOC single point with band energies (36 atoms, 3×3×3 k-mesh, with a search for the band edges over many further k-points): 92 s on 16 vCPUs (Intel Xeon)."]}}